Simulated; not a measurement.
{"formula": "Sc5Rh4Zn", "space_group": "P4/mmm", "property": "optical response and colour of a metal", "method": {"name": "r²SCAN", "program": "dft", "known_error": "In our tests on 21 metals, its reflectance near 633 nm missed the measured one by 4 percentage points in the median, but by 19 to 28 in copper, TiN and AuAl₂, and in an earlier test by 38 in VN."}, "notes": ["The spectrum is that of independent particles, without local fields or spin–orbit coupling. The free electrons' damping isn't calculated, but taken as 0.1 eV. The transitions between bands are smeared by 0.1 eV, and their lifetimes, which would smooth peaks and dips, are left out.", "A reflectance is a flat surface's at normal incidence, and the colour is that of its mirror reflection in daylight. They and ε are means over polarisations. The film is free-standing and has that mean ε, and the sunlight is AM1.5G. The sphere is far smaller than the wavelength, and a value for a range is a mean over photon energy. The dip is the lowest clear local minimum from 390 to 750 nm, and its place is only rough.", "The lowest plasmon is taken as the first energy at which ε₁ rises through zero with an ε₂ under 2, or under 5 if that zero is sharp. The strongest peak of energy loss can lie far higher. Over 8 eV ε₁ often grazes zero, so the plasmon can be many eV wide, and another zero could have counted. Its energy hasn't been tested against measurement."], "structure": {"cell": {"a": 3.209, "c": 16.435}, "sites": [["Sc", "1a", 0, 0, 0], ["Sc", "2g", 0, 0, 0.1963], ["Sc", "2g", 0, 0, 0.3928], ["Rh", "2h", 0.5, 0.5, 0.0982], ["Rh", "2h", 0.5, 0.5, 0.2958], ["Zn", "1d", 0.5, 0.5, 0.5]], "relaxed_in": "r²SCAN", "starting_structure": "a calculated one from the Open Quantum Materials Database"}, "values": {"unscreened_plasma_energy_of_free_electrons_eV": 4.08, "least_unscreened_plasma_energy_over_polarisations_eV": 3.78, "polarisation_of_plasmon_and_onset": "across c", "lowest_plasmon_eV": 11.98, "interband_onset_eV": null, "reflectance_percent": {"450 nm": 33, "550 nm": 46, "633 nm": 57, "650 nm": 58}, "permittivity_at_633_nm": {"ε1": -5.6, "ε2": 11}, "dip_in_reflectance": {"wavelength_nm": 400, "reflectance_percent": 30}, "interband_ε2": {"0.5 eV": 70, "0.75 eV": 56, "1 eV": 39, "1.25 eV": 26, "1.5 eV": 18, "2 eV": 10, "3 eV": 7.3, "5 eV": 12}, "plasmonic_quality_−ε1/ε2_at_633_nm": 0.5, "colour_CIELAB": {"L*": 74, "a*": 6, "b*": 16, "C*": 17}, "sunlight_absorbed_by_an_opaque_piece_percent": 41, "daylight_through_a_10_nm_film_percent": 44, "width_of_hyperbolic_range_eV": 0.0, "absorption_of_a_small_sphere_in_water_um2_per_um3": {"400 to 700 nm": 23, "700 to 1350 nm": 5.7}, "mean_interband_ε2_from_800_to_2500_nm": 40}, "ground_state": {"method": "r²SCAN", "program": "dft", "energy_above_hull_meV_per_atom": 1, "magnetic_order": "none"}, "notes_on_the_results": {"notes": ["The free electrons' plasma energy is 4.08 eV (4.2 across c and 3.8 along c). The plasmon is given for light polarised across c, where the crystal conducts best. That polarisation's ε₁ first rises through zero at 2.37 eV, but with an ε₂ of 7.1 that is too damped to count as a plasmon. The lowest zero that is sharp, or has little loss, is the plasmon at 11.98 eV.", "Up to 8 eV, the mean ε₂ of the transitions between bands has a local peak of 21 at 4.4 eV. For light polarised across c, the ε₂ of the transitions between bands is already over 1 at 0.3 eV, the lowest energy that is looked at, so no onset is given. A clear window, in which it stays under 1 just above the plasmon, is looked for only where the plasmon lies under 5 eV.", "At 633 nm, depending on the polarisation, it reflects 55% across c and 61% along c, a contrast of 6 points.", "Between 0.5 and 5 eV, a small sphere of it in water absorbs with its most prominent peak at 2.36 eV, where its cross-section for each volume is 29 μm² per μm³ and ε is −0.12 + 7.1i for the polarisation that absorbs most. By 5 eV that cross-section has risen further, to 44. The sphere's plasmon needs ε₁ near −3.5 and a small ε₂.", "From 2.37 eV to 2.68 eV, ε₁ is negative for one polarisation and positive for another, and that is the widest of several such stretches. But to count as hyperbolic it has to be larger in size than ε₂ in both, and no such range is 0.05 eV wide. Within that stretch it comes nearest at 2.46 eV, where ε is 1.5 + 6.8i across c and −1.8 + 8.0i along c."]}, "run_times": {"this_property": ["r²SCAN single point with independent-particle optics (10 atoms, 392 k-points, 96 empty bands, k·p interpolation between the k-points): 37 min on 4 vCPUs (AMD EPYC)."]}}